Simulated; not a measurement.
{"material": "amorphous SiO₂/largely crystalline HfO₂ with an oxide layer of 50% Al and 50% Ga", "family": "dipole layers between amorphous silica and largely crystalline hafnia", "design": {"dopant": "Ga", "codopant": "Al", "share": 50}, "added_cations_1e14_per_cm2": {"Al": 3.63, "Ga": 3.63}, "method": "Learned potentials made this structure. NEP89 quenched the two films, and PET-MAD relaxed them, and then, with every mass set to 25 u, melted the middle of the stack at 5000 K, held it at 3200 K for 4.5 ps, cooled it to 1400 K in 9 ps and then to 100 K, and relaxed it. r²SCAN at 500 eV (PAW, Γ point, dipole correction) then relaxed it for up to 12 steps, towards 0.12 eV/Å. Atoms tagged 0 stayed where the potentials put them, and those tagged 2 moved as one body. The undoped stacks' and crystalline oxides' values were calculated beforehand in the DFT code, with the same PAW files. A threshold shift is the vacuum step of a blank, which is the same stack with a layer of HfO₂, less this stack's.", "check_against_measurements": "This method missed its check: for six elements, differences between mean shifts were 0.32 V off, where 0.25 was allowed and predicting no change gives 0.44. That supports a large change's direction, and not its size. The other quantities are unchecked. Measured with Al alone, in other stacks: +40 mV for each 10¹⁴/cm² (Suarez-Segovia et al., IEEE Electron Device Letters), and +0.12 V for 0.56 nm of its oxide (Zheng et al., IEEE Transactions on Electron Devices, 2022). No measured shift was compared for Ga.", "limits": "There is no silicon channel, gate metal or fixed charge, and the layer was put at the interface by hand. The potentials have no explicit long-range electrostatics. PET-MAD's energies favour large dipoles more than r²SCAN's do, so it probably exaggerates differences between layers. The slab's free faces can set its gap. The melt's height is fixed by an assumed volume for each oxide, which the added thickness mostly repeats.", "note": "This is one small glass. Its step scatters from glass to glass by 0.6 to 1.2 V, depending on the layer, so only the mean of many is a prediction. A state's shares are as the DFT code divides it among the atoms, and another division would give other shares.", "zero_of_the_shifts": "The blank only adds HfO₂ to HfO₂, which should shift nothing, yet its vacuum step lies 0.26 ± 0.05 V from that of the stack with no layer, for an unknown cause. So the zero of these shifts is unsure by about that much, and those from the blank were mostly more negative than the measured ones.", "threshold_shift_of_all_cells_V": {"mean": 0.173, "standard_error": 0.076, "cells": 128, "mean_from_the_stack_with_no_layer": 0.437}, "r2SCAN": {"vacuum_step_hafnia_less_silica_eV": -2.678, "slab_gap_eV": 2.88, "highest_filled_state_shares": {"Si": 0.0, "O": 0.94, "Hf": 0.01, "Ga": 0.03, "Al": 0.02}, "lowest_empty_state_shares": {"Si": 0.0, "O": 0.41, "Hf": 0.57, "Ga": 0.0, "Al": 0.01}, "threshold_shift_V": 1.411, "largest_force_left_eV_per_angstrom": 0.09, "dopants": {"Al": {"effective_coordination_number": 4.15, "oxygen_bond_angstrom": 1.788, "share_of_its_oxygens_on_Si": 0.14, "share_of_its_oxygens_on_Hf": 0.64}, "Ga": {"effective_coordination_number": 3.77, "oxygen_bond_angstrom": 1.852, "share_of_its_oxygens_on_Si": 0.43, "share_of_its_oxygens_on_Hf": 0.43}}, "Si_O_Si_bridges": 43, "oxygens_on_one_Si": 10, "O_O_bonds": 0}, "structure_from_the_learned_potentials": {"cell_angstrom": [10.5, 10.5, 29.0], "elements": "Si O Si O O O O O O Si O O Si O O O Si O O O Si O O O Si O O O O O Si O Si Si Si Si Si Si O O O O O Si Si O O O Si O O Si O Si Si O O Si O Si O O O O Si O O O O O Si O O O O Hf O O O O Hf O O Hf O Hf Hf O O O O O Hf O Hf O Hf O Hf Hf Hf O Hf O Hf O Hf O Hf O O Hf O O Hf O Hf O O O O O O Hf Hf Hf Hf O O O O Hf O O O O O O O O O Hf O O Ga O O O O O Al O O O Al O Ga Al Ga O Ga O Al O", "tags": "11010110011110111000000011111010111100011100100100101001100110111001000112222112122212121111211211121212221122211211221112111221122222221111221211111111111111111111", "positions_angstrom": [[9.121, 3.879, 13.677], [8.231, 2.632, 13.224], [9.562, 9.841, 6.744], [9.035, 4.982, 12.496], [8.583, 8.67, 6.136], [1.604, 1.637, 12.386], [0.125, 3.298, 13.818], [3.155, 3.699, 8.299], [9.185, 4.072, 6.04], [3.665, 5.825, 11.675], [2.094, 0.266, 10.114], [1.866, 8.534, 14.303], [7.656, 8.109, 9.98], [2.905, 9.26, 8.032], [3.816, 8.785, 10.379], [5.694, 3.463, 10.06], [2.507, 9.288, 9.622], [1.441, 1.63, 7.735], [7.373, 2.01, 6.219], [2.531, 6.176, 7.749], [7.741, 3.559, 6.67], [5.068, 5.57, 8.029], [2.299, 7.861, 5.809], [6.284, 1.317, 8.49], [1.275, 2.168, 13.857], [1.361, 2.791, 10.034], [0.198, 9.843, 11.951], [3.717, 2.061, 10.929], [7.408, 0.27, 12.763], [8.574, 0.166, 7.761], [8.743, 6.528, 12.187], [7.752, 3.458, 8.326], [4.999, 8.436, 11.418], [6.873, 2.571, 9.385], [4.834, 3.095, 11.412], [7.311, 1.779, 12.22], [7.122, 0.737, 7.234], [2.515, 6.272, 6.132], [0.587, 4.054, 7.755], [4.797, 9.23, 12.779], [8.108, 1.057, 15.9], [3.305, 5.612, 10.108], [2.121, 0.061, 5.831], [1.067, 1.28, 6.166], [7.145, 7.276, 14.849], [4.037, 5.784, 5.655], [10.129, 0.573, 5.832], [1.209, 8.364, 9.986], [3.575, 5.255, 8.584], [0.416, 9.106, 7.256], [4.22, 4.373, 12.166], [7.108, 8.424, 6.835], [8.663, 4.444, 15.12], [5.492, 5.781, 6.469], [1.964, 9.177, 6.706], [7.892, 6.704, 10.805], [10.149, 7.319, 11.939], [1.657, 3.068, 8.471], [7.347, 8.009, 8.395], [2.169, 1.661, 10.887], [9.075, 8.892, 10.106], [6.373, 9.893, 6.676], [4.93, 6.843, 11.714], [2.407, 6.324, 12.517], [10.432, 8.61, 10.953], [0.985, 2.749, 5.457], [1.237, 5.369, 5.584], [7.722, 1.971, 10.649], [6.233, 7.219, 6.203], [6.572, 4.59, 6.143], [0.334, 4.105, 6.154], [6.62, 8.904, 14.964], [2.219, 7.168, 18.353], [2.512, 8.223, 21.722], [0.748, 3.29, 23.538], [4.26, 7.11, 22.009], [6.006, 5.703, 21.524], [0.734, 1.551, 19.898], [4.303, 1.576, 19.844], [7.765, 0.483, 23.474], [6.068, 0.018, 19.42], [4.256, 3.294, 23.536], [0.755, 0.481, 23.48], [4.254, 1.859, 22.011], [9.939, 7.015, 17.946], [0.76, 7.107, 22.016], [9.799, 5.544, 16.369], [7.752, 3.293, 23.534], [5.937, 1.313, 17.781], [6.435, 3.788, 18.303], [5.854, 6.344, 14.768], [5.242, 6.381, 17.672], [9.503, 4.442, 23.111], [7.858, 9.457, 19.795], [5.903, 5.461, 19.34], [2.499, 0.446, 21.526], [9.561, 0.106, 19.47], [2.9, 5.76, 15.105], [7.821, 2.367, 17.685], [2.502, 4.442, 23.111], [2.571, 0.389, 19.352], [6.004, 2.974, 21.716], [4.212, 8.204, 18.231], [4.253, 5.734, 23.477], [0.75, 1.856, 22.009], [4.267, 8.542, 23.538], [9.976, 0.107, 16.196], [1.003, 4.476, 19.602], [6.005, 4.444, 23.105], [7.76, 8.542, 23.535], [6.011, 8.226, 21.714], [7.952, 7.962, 18.159], [0.3, 6.3, 14.919], [9.503, 5.702, 21.53], [2.611, 5.537, 19.489], [6.118, 8.944, 18.014], [9.513, 9.695, 23.107], [9.514, 8.224, 21.722], [4.118, 4.268, 19.408], [4.061, 4.101, 16.618], [4.28, 9.563, 19.777], [0.765, 8.539, 23.543], [7.484, 6.684, 19.633], [4.487, 2.748, 18.065], [0.584, 3.078, 18.322], [7.756, 1.858, 22.005], [6.013, 9.692, 23.106], [9.209, 3.875, 17.772], [3.687, 0.008, 15.171], [6.008, 0.45, 21.524], [7.751, 5.735, 23.483], [7.76, 7.109, 22.01], [4.257, 0.483, 23.479], [2.502, 2.97, 21.726], [9.509, 0.449, 21.519], [2.497, 5.698, 21.528], [0.789, 9.447, 19.37], [8.0, 7.016, 16.243], [4.302, 6.838, 19.926], [2.476, 2.075, 18.032], [0.754, 5.731, 23.488], [2.512, 9.692, 23.111], [7.874, 1.558, 19.581], [9.502, 2.977, 21.717], [4.792, 9.274, 14.546], [3.954, 8.04, 16.066], [9.859, 1.423, 17.797], [6.402, 8.825, 10.693], [9.143, 9.523, 17.697], [9.364, 9.466, 14.641], [2.612, 9.35, 15.912], [1.092, 4.303, 16.755], [2.478, 2.802, 14.662], [0.927, 9.209, 16.581], [0.759, 8.203, 18.049], [3.012, 9.798, 17.701], [0.502, 9.579, 13.662], [1.795, 6.739, 14.088], [4.518, 6.094, 15.944], [5.802, 2.318, 12.431], [7.728, 10.356, 14.449], [0.723, 0.799, 14.647], [2.54, 4.144, 15.709], [7.989, 7.177, 13.48]]}, "structure_after_r2SCAN": {"cell_angstrom": [10.5, 10.5, 29.0], "elements": "Si O Si O O O O O O Si O O Si O O O Si O O O Si O O O Si O O O O O Si O Si Si Si Si Si Si O O O O O Si Si O O O Si O O Si O Si Si O O Si O Si O O O O Si O O O O O Si O O O O Hf O O O O Hf O O Hf O Hf Hf O O O O O Hf O Hf O Hf O Hf Hf Hf O Hf O Hf O Hf O Hf O O Hf O O Hf O Hf O O O O O O Hf Hf Hf Hf O O O O Hf O O O O O O O O O Hf O O Ga O O O O O Al O O O Al O Ga Al Ga O Ga O Al O", "tags": "11010110011110111000000011111010111100011100100100101001100110111001000112222112122212121111211211121212221122211211221112111221122222221111221211111111111111111111", "positions_angstrom": [[9.344, 3.902, 13.646], [8.472, 2.644, 13.173], [9.562, 9.841, 6.744], [9.229, 5.01, 12.476], [8.583, 8.67, 6.136], [1.77, 1.631, 12.383], [0.36, 3.353, 13.799], [3.155, 3.699, 8.299], [9.185, 4.072, 6.04], [3.786, 5.865, 11.643], [2.258, 0.3, 10.115], [2.123, 8.645, 14.252], [7.774, 8.108, 9.95], [2.905, 9.26, 8.032], [3.976, 8.82, 10.324], [5.775, 3.5, 10.08], [2.632, 9.317, 9.622], [1.441, 1.63, 7.735], [7.373, 2.01, 6.219], [2.531, 6.176, 7.749], [7.741, 3.559, 6.67], [5.068, 5.57, 8.029], [2.299, 7.861, 5.809], [6.284, 1.317, 8.49], [1.534, 2.248, 13.833], [1.438, 2.794, 10.052], [0.263, 9.896, 11.919], [3.854, 2.103, 10.979], [7.502, 0.331, 12.78], [8.574, 0.166, 7.761], [8.921, 6.547, 12.138], [7.752, 3.458, 8.326], [5.143, 8.452, 11.372], [6.899, 2.563, 9.38], [4.96, 3.153, 11.452], [7.448, 1.839, 12.216], [7.122, 0.737, 7.234], [2.515, 6.272, 6.132], [0.587, 4.054, 7.755], [4.907, 9.215, 12.746], [8.414, 1.14, 15.87], [3.346, 5.612, 10.112], [2.121, 0.061, 5.831], [1.067, 1.28, 6.166], [7.405, 7.354, 14.813], [4.037, 5.784, 5.655], [10.129, 0.573, 5.832], [1.352, 8.398, 10.014], [3.575, 5.255, 8.584], [0.416, 9.106, 7.256], [4.323, 4.429, 12.187], [7.108, 8.424, 6.835], [8.917, 4.466, 15.108], [5.492, 5.781, 6.469], [1.964, 9.177, 6.706], [8.034, 6.707, 10.781], [10.312, 7.341, 11.885], [1.657, 3.068, 8.471], [7.347, 8.009, 8.395], [2.314, 1.697, 10.874], [9.203, 8.882, 10.038], [6.373, 9.893, 6.676], [5.069, 6.854, 11.634], [2.552, 6.413, 12.485], [10.544, 8.645, 10.921], [0.985, 2.749, 5.457], [1.237, 5.369, 5.584], [7.783, 1.97, 10.626], [6.233, 7.219, 6.203], [6.572, 4.59, 6.143], [0.334, 4.105, 6.154], [6.893, 8.974, 14.927], [2.548, 7.266, 18.331], [2.884, 8.318, 21.65], [1.121, 3.385, 23.465], [4.633, 7.204, 21.936], [6.379, 5.798, 21.451], [1.082, 1.651, 19.832], [4.67, 1.674, 19.772], [8.137, 0.578, 23.402], [6.415, 0.121, 19.347], [4.629, 3.389, 23.463], [1.128, 0.576, 23.407], [4.627, 1.954, 21.938], [10.256, 7.111, 17.888], [1.133, 7.202, 21.943], [10.06, 5.626, 16.317], [8.125, 3.387, 23.461], [6.28, 1.423, 17.719], [6.777, 3.901, 18.205], [6.13, 6.408, 14.74], [5.57, 6.477, 17.618], [9.876, 4.537, 23.038], [8.201, 9.549, 19.749], [6.262, 5.562, 19.264], [2.872, 0.541, 21.453], [9.903, 0.204, 19.401], [3.161, 5.876, 15.057], [8.162, 2.47, 17.602], [2.875, 4.536, 23.038], [2.914, 0.493, 19.278], [6.377, 3.069, 21.643], [4.552, 8.312, 18.172], [4.626, 5.828, 23.404], [1.123, 1.951, 21.936], [4.64, 8.637, 23.465], [10.284, 0.179, 16.145], [1.394, 4.561, 19.549], [6.378, 4.538, 23.032], [8.133, 8.637, 23.462], [6.384, 8.321, 21.641], [8.282, 8.064, 18.106], [0.55, 6.392, 14.888], [9.876, 5.797, 21.457], [2.992, 5.616, 19.413], [6.454, 9.054, 17.954], [9.886, 9.79, 23.034], [9.887, 8.319, 21.649], [4.504, 4.35, 19.385], [4.318, 4.235, 16.6], [4.626, 9.668, 19.718], [1.138, 8.634, 23.47], [7.843, 6.78, 19.576], [4.829, 2.859, 18.008], [0.912, 3.187, 18.267], [8.129, 1.953, 21.932], [6.386, 9.786, 23.033], [9.541, 3.977, 17.762], [3.989, 0.107, 15.125], [6.381, 0.544, 21.451], [8.124, 5.83, 23.41], [8.133, 7.204, 21.937], [4.63, 0.578, 23.406], [2.874, 3.065, 21.653], [9.882, 0.544, 21.446], [2.87, 5.793, 21.455], [1.126, 9.539, 19.314], [8.286, 7.095, 16.197], [4.666, 6.937, 19.862], [2.827, 2.182, 17.981], [1.127, 5.826, 23.415], [2.885, 9.787, 23.038], [8.228, 1.654, 19.51], [9.875, 3.072, 21.644], [5.081, 9.371, 14.484], [4.243, 8.132, 16.034], [10.209, 1.521, 17.722], [6.572, 8.851, 10.722], [9.467, 9.614, 17.659], [9.634, 9.571, 14.6], [2.91, 9.451, 15.855], [1.382, 4.386, 16.686], [2.752, 2.909, 14.594], [1.244, 9.291, 16.546], [1.089, 8.282, 18.004], [3.338, 9.904, 17.647], [0.766, 9.682, 13.588], [2.035, 6.851, 14.062], [4.783, 6.19, 15.898], [5.974, 2.445, 12.486], [7.996, 10.447, 14.426], [1.038, 0.876, 14.651], [2.822, 4.253, 15.639], [8.23, 7.231, 13.447]]}, "run_times": ["melt and quench of 2 cells with the learned potential PET-MAD, 64 runs (164 atoms): 2,013 to 5,082 s each on 4 vCPUs (AMD EPYC, Intel Xeon).", "r²SCAN relaxation, 128 runs (164 atoms): 107 to 628 s each on 16 vCPUs (AMD EPYC, Intel Xeon).", "HSE06 single point, 4 runs (164 atoms): 346 to 918 s each on 16 vCPUs (AMD EPYC, Intel Xeon)."]}